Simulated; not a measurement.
{"series": "Interstitial Li at the dislocations of AlP", "what_changes": "the dislocation", "about": "These values are gathered from the members' own records, and the series may have further members that aren't given here. A pair of members is compared in the methods that have both. The methods disagree on it if two put it in opposite orders, each by more than any stated margin, and it's otherwise too close to tell if one is within that margin. Signs are counted likewise. A percentage is null where the mean size is within the margin. Agreement between methods doesn't show that they're right.", "quantities": [{"quantity": "the binding energy at the best place found, with the Fermi level at mid-gap unless a note says otherwise, in eV (positive for attraction)", "methods_and_checks": ["Plane-wave PAW DFT, on periodic arrays of dislocations 1 to 4 nm apart. r²SCAN relaxed the structures, and the other methods are single points. This kind of calculation missed its small check against measurements. In Si, r²SCAN binds neutral O 44% and neutral B 90% more strongly than measured, and neutral Au 53% more weakly, though measurements average over sites. A weaker check of sites, mostly against images of nitride alloys, passed with 9 of 10: in eight cases in GaN, AlN and diamond (four from one experiment) r²SCAN puts the solute on the observed side of the core, as its size alone would, and in GaN it picks the dislocation that gathers more Al, but not the one that gathers more Mg. Binding energies in other hosts, and the charge levels, are unchecked."], "members": [{"member": "30° Shockley partial (Al core)", "note": "Its charge is +1 at the core and +1 in the perfect crystal. Its Fermi level is 55% of the way up the gap. In HSE06 the clean cell would itself take up charge at that Fermi level, so the neutral line isn't the true reference there. Its record lists other doubts.", "r²SCAN": 0.66, "HSE06": 0.66, "dielectric-dependent r²SCAN hybrid": 0.67}, {"member": "30° Shockley partial (P core)", "note": "Its charge is −1 at the core and +1 in the perfect crystal. In r²SCAN the clean cell would itself take up charge at that Fermi level, so the neutral line isn't the true reference there. Its record lists other doubts.", "HSE06": 0.07, "dielectric-dependent r²SCAN hybrid": 0.3}]}]}